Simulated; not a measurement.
{"formula": "Pd8Au3", "space_group": "C2/m", "property": "magnetic moments under pressure", "method": {"name": "r²SCAN, from cells of slightly less and more volume with the shape and atoms relaxed, at 0 K", "program": "dft", "known_error": "In our tests of r²SCAN on three strongly magnetic metals, the net moment's fall with pressure was within 12% of the measured one in two of them, but three times too small in YFe₂, and in 29 crystals whose d ln m/d ln V was 1 or more, another meta-GGA found no magnetic order in half, and typically differed by a factor of two in the rest."}, "notes": ["The values leave out spin–orbit coupling."], "caution": "The crystal's structure or ground state is in some doubt; see the notes after the results.", "structure": {"cell": {"a": 8.882, "b": 3.953, "c": 10.154, "beta": 105.34}, "sites": [["Pd", "4i", 0.1812, 0, 0.2716], ["Pd", "4i", 0.2722, 0, 0.9092], ["Pd", "4i", 0.3629, 0, 0.5463], ["Pd", "4i", 0.4548, 0, 0.1814], ["Au", "2a", 0, 0, 0], ["Au", "4i", 0.0922, 0, 0.6377]], "relaxed_in": "r²SCAN", "starting_structure": "a calculated one from the Alexandria database"}, "values": {"log_moment_slope_with_log_volume": 2.42, "hydrostatic_bulk_modulus_GPa": 174}, "ground_state": {"method": "r²SCAN", "program": "dft", "energy_above_hull_meV_per_atom": 2, "magnetic_order": "ferromagnetic", "kind_of_order_is_decided_in_this_method": false}, "notes_on_the_results": {"notes": ["With 2% less and more volume (steps of 0.02 in ln V), and the shape and atoms relaxed, in the same magnetic order, the pressure changes by +3.67 and −3.28 GPa, which is a bulk modulus of 174 GPa. Each 1% of volume changes a by 0.32%, b by 0.33% and c by 0.35%, and the angles too.", "The integral of the spin density's size, which is 0.19 μB per atom, changes by −5.84% when squeezed and by +3.84% when stretched, so d ln m/d ln V is 2.42. The net moment changes by −0.104 and +0.065 μB per formula unit.", "The remaining notes are on the crystal's structure and ground state.", "The magnetic order is undecided, since the lowest states are too close to rank with confidence. DFT often gives a metal weak moments that the real one lacks, so this one's may not be real."]}, "run_times": {"this_property": ["r²SCAN relaxation in a fixed cell, 9 runs (11 atoms, 540 k-points, spin-polarised): from 17 s (1 step) to 96 s (3 steps) on 16 vCPUs, summing to 7.2 min."]}}